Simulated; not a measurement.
{"formula": "Pb2SBr2", "space_group": "Cmcm", "property": "spin–orbit splittings at the band edges", "method": {"name": "r²SCAN with spin–orbit coupling", "program": "dft", "known_error": "In our tests on 11 semiconductors with no atom heavier than tellurium, r²SCAN's split-off energies were typically 5% under the measured ones (in Carrier and Wei, arXiv:cond-mat/0403409), while its gaps are usually too narrow, and its spin splittings have had only one test against measurement (Sakano et al., arXiv:1205.3005)."}, "notes": ["The bands, and so the gap, were made self-consistent with spin–orbit coupling, with no atom moved.", "The crystal has an inversion, which with time reversal keeps every level twofold, so no band's spins are split.", "Coordinates of k are in the reciprocal axes of the conventional cell.", "The remaining notes are on the crystal's structure and ground state.", "Without spin–orbit coupling, the gap in r²SCAN+rVV10 of a compound of Pb, Bi or Po can be far wider than the real one, as it is in PbTe and Bi₂Te₃.", "With spin–orbit coupling a gap in r²SCAN+rVV10 is usually too narrow, so it needn't be nearer the real one than the gap without."], "values": {"r²SCAN_gap_without_the_coupling_eV": 2.04, "r²SCAN_gap_with_the_coupling_eV": 1.42, "valence_top_at": "near k = (0.19, 0, 0)", "conduction_bottom_at": "zone-boundary point k = (0, 1, 0)", "valence_spin_splitting_meV": 0, "valence_spin_splitting_coefficient_α_eV_Å": 0, "conduction_spin_splitting_meV": 0, "conduction_spin_splitting_coefficient_α_eV_Å": 0}, "structure": {"cell": {"a": 4.23, "b": 14.122, "c": 10.349}, "sites": [["Pb", "4a", 0, 0, 0], ["Pb", "4c", 0, 0.2895, 0.25], ["S", "4c", 0, 0.9122, 0.25], ["Br", "8f", 0, 0.3508, 0.5603]], "relaxed_in": "r²SCAN+rVV10", "starting_structure": "a calculated one, made by putting other elements into a structure from the Materials Project or the Crystallography Open Database and relaxing it with the learned potential PET-OMat"}, "ground_state": {"method": "r²SCAN+rVV10", "program": "dft", "energy_above_hull_meV_per_atom": 29, "magnetic_order": "none"}, "notes_on_the_results": {"notes": ["Without the coupling, neither edge is a threefold level that lies clear of the other bands, so no split-off energy is given."]}, "run_times": {"this_property": ["r²SCAN single point, 2 runs (10 atoms): 4 s (48 k-points) and 7 s (144 k-points) on 4 vCPUs (AMD EPYC).", "r²SCAN single point with band energies, 4 runs (10 atoms, 48 k-points): from 5 s (bands at 7 k-points) to 25 s (bands at 54 k-points) on 4 vCPUs, summing to 42 s.", "r²SCAN+SOC single point with band energies (10 atoms, 48 k-points, with a search for the band edges over many further k-points): 9 s on 16 vCPUs (AMD EPYC).", "Together these used 5.9 vCPU-minutes."]}}